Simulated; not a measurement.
{"formula": "ErTl3", "space_group": "Pm-3m", "property": "relaxed structure and formation energy", "method": {"name": "r²SCAN", "program": "our DFT code", "known_error": "On compounds of trivalent lanthanides with 4f in the core in our tests, it missed measured volumes by 1.5% and five formation enthalpies by 0.1 eV per atom on average. Its competing phases and elements may have used one too. Put on one zero, their energies agreed within 0.13 meV per atom in nine of ten, but about one magnetic run in fifty ended in another state."}, "notes": ["A learned potential took the relaxation's first steps, and DFT finished it. No distortion of lower symmetry was looked for, except any that an order of spins or orbitals brings, so the crystal may be unstable against one.", "The values with spin–orbit coupling rest on a further run, with no atom moved. All the others leave it out. In our tests on six compounds, our DFT code and VASP differed by 0.01 eV per atom on average in the coupling's effect on the formation energy. The coupling's change in the states at the Fermi level is from a coarse mesh of k-points, which in our tests left it up to 0.06 per eV per atom off.", "The hull is built from a list of measured and predicted phases of these elements, in the same method. Most of those were relaxed by a learned potential and then loosely by DFT, which in a few left the potential's cell as it was.", "The states at the Fermi level are averaged over about 0.1 eV.", "Er is calculated as trivalent, with its 4f electrons held in the core, so their moment and levels are left out. Its PAW file is pslibrary's, regenerated with an added f projector that was set by agreement with VASP.", "Its values with spin–orbit coupling are our DFT code's without it, plus the changes that VASP finds in r²SCAN, since our DFT code can't add it with our PAW files that hold 4f electrons in the core."], "caution": "Some of these results are doubtful; see the notes after them.", "values": {"formation_energy_eV_per_atom": -0.25, "energy_above_hull_meV_per_atom": 0, "band_gap_eV": 0.0, "states_at_fermi_level_per_eV_per_atom": 0.47, "unenhanced_sommerfeld_coefficient_mJ_per_K2_per_mol_of_atoms": 1.1, "density_g_per_cm3": 12.46, "volume_Å3_per_atom": 25.99, "magnetic_order_without_4f_moments": "none", "formation_energy_with_spin_orbit_eV_per_atom": -0.281, "band_gap_with_spin_orbit_eV": 0.0, "states_at_fermi_level_with_spin_orbit_per_eV_per_atom": 0.53, "dimensions_of_bonding": 3, "is_polar": false, "nearest_neighbours_Å": {"Er–Tl": 3.33}, "neighbours": {"Er": "12 Tl at 3.33 Å [cuboctahedron]", "Tl": "4 Er at 3.33 Å and 8 Tl at 3.33 Å [cuboctahedron]"}, "lowest_mixture_of_other_formulas": [{"formula": "Er3Tl7", "space_group": "Cmmm", "share_of_atoms": 0.833, "formation_energy_eV_per_atom": -0.294, "structure_is_by_analogy": true}, {"formula": "Tl", "share_of_atoms": 0.167}], "energy_above_that_mixture_meV_per_atom": -5}, "measured": ["Measured at an unlisted temperature: a = 4.661 Å (Palenzona, Journal of the Less-Common Metals 10, 290, 1966; COD 1525045). The relaxed volume is 2.7% larger.", "Measured: volume 25.32 Å³/atom (diffraction)."], "structure": {"cell": {"a": 4.702}, "sites": [["Er", "1a", 0, 0, 0], ["Tl", "3c", 0, 0.5, 0.5]], "relaxed_in": "r²SCAN", "before_relaxation": {"source": "a measured one from the Crystallography Open Database", "space_group": "Pm-3m", "cell": {"a": 4.661}, "sites": [["Er", "1a", 0, 0, 0], ["Tl", "3c", 0, 0.5, 0.5]]}}, "notes_on_the_results": {"notes": ["The formation energy is relative to hcp Er (with weak ferromagnetic 5d moments in r²SCAN; another order or stacking of that metal may lie slightly lower) and hcp Tl.", "Learned potentials relaxed some other structures of this formula and put them higher, and DFT didn't calculate them, so one may still be lower. The nearest are in space groups R-3m and P6_3/mmc, and are estimated to lie about 15 and 60 meV per atom higher.", "The relaxed crystal is itself among the listed phases, one from the Materials Project, and the Materials Project or the COD lists a sample in its space group.", "Formation energies here have false steps from one lanthanide to the next. The energy above the hull mostly cancels these steps. These calculations overstate the lanthanides' contraction. In our r²SCAN tests against measured cells, insulators' volumes were typically 2% too large with Pr or Nd and 1 to 2% too small with Dy to Tm, against 0.5% too large with Y, La or Lu.", "No lower state came from starting with parallel or opposed spins."]}, "run_times": {"relaxation_and_ground_state": ["Our DFT code, r²SCAN single point, 8 runs: from 4 s (4 atoms, 500 k-points, light settings) to 11 s (8 atoms, 216 k-points, spin-polarised, light settings) on 4 vCPUs (AMD EPYC), summing to 54 s.", "Our DFT code, r²SCAN relaxation, 2 runs (4 atoms, 4 steps): 6 s (500 k-points) and 12 s (2,048 k-points) on 4 vCPUs (AMD EPYC).", "Our DFT code, r²SCAN single point with band energies (4 atoms, 500 k-points, bands at 85 k-points): 8 s on 4 vCPUs (AMD EPYC)."]}}